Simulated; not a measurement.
{"series": "Wet etching by water, with 1 further water molecule: M(OH)₂ with two M′H₃ groups, one of which leaves", "what_changes": "the elements M and M′", "about": "These values are gathered from the members' own records, and the series may have further members that aren't given here. A pair of members is compared in the methods that have both. The methods disagree on it if two put it in opposite orders, each by more than any stated margin, and it's otherwise too close to tell if one is within that margin. Signs are counted likewise. A percentage is null where the mean size is within the margin. Agreement between methods doesn't show that they're right.", "quantities": [{"quantity": "the free-energy barrier at 25 °C, in kJ/mol, as the largest rise from the separate reactants, their complex or an intermediate", "methods_and_checks": ["Each cluster is a free molecule, whose name gives the bond that breaks after a dash, or as atoms 1 and 2 of its SMILES, and one step's rate isn't a film's etch rate. The functionals' values are def2-TZVPD single points by PySCF 2.15.1, in SMD water unless another continuum is named, on B3LYP-D4's structures, which a learned potential proposed, and with B3LYP-D4's vibrations. Any CCSD(T) is Psi4 1.11's DLPNO, with MP2's correction to the basis limit and ωB97M-V's solvation. The separate reactants are the cluster alone, and the etchant with its waters, each at 1 mol/L but for water, which is pure. Every method's barrier is along the path whose top is the lowest found by ωB97M-V, though it may start from a minimum beside that path, and every method's highest free energy is on that same path, which needn't be the lowest by the other methods. These calculations missed their check against measurements. ωB97M-V's barriers are 13 kJ/mol (17%) off on average for molecules in water, and order 49 of 53 clearly different pairs rightly, but its differences are about as far off as the measured ones are large. Against films' etch rates it's 27 kJ/mol (30%) off for Si, Ge and their compounds, and 44 (54%) too low for metals' oxides. It orders only 24 of 35 clear pairs of films rightly, and wrongly makes nitride faster than silica in dilute HF, and Ge slower than Si in H₂O₂."], "members": [{"member": "Si(SiH₃)(OH)₂–SiH₃", "note": "Associative.", "ωB97M-V": 111.6, "PBE0-D3(BJ)": 110.9, "r²SCAN-D4": 106.7, "LC-ωPBE-D3(BJ)": 125.6, "CCSD(T)": 126.3, "ωB97M-V in C-PCM": 115.9}, {"member": "Si(GeH₃)(OH)₂–GeH₃", "note": "Direct.", "ωB97M-V": 87.5, "PBE0-D3(BJ)": 89.1, "r²SCAN-D4": 79.6, "LC-ωPBE-D3(BJ)": 106.0, "ωB97M-V in C-PCM": 93.7}, {"member": "Ge(SiH₃)(OH)₂–SiH₃", "note": "Direct.", "ωB97M-V": 166.2, "PBE0-D3(BJ)": 161.5, "r²SCAN-D4": 158.7, "LC-ωPBE-D3(BJ)": 178.0, "CCSD(T)": 181.6, "ωB97M-V in C-PCM": 167.6}, {"member": "Ge(GeH₃)(OH)₂–GeH₃", "note": "Direct.", "ωB97M-V": 153.3, "PBE0-D3(BJ)": 152.0, "r²SCAN-D4": 146.0, "LC-ωPBE-D3(BJ)": 169.6, "ωB97M-V in C-PCM": 153.2}], "agreement": {"margin": 4.0, "all methods": {"on_each_member's_sign": {"agree": 4, "disagree": 0}, "on_each_pair's_order": {"agree": 6, "disagree": 0}}, "PBE0-D3(BJ) against ωB97M-V": {"on_each_member's_sign": {"agree": 4, "disagree": 0}, "on_each_pair's_order": {"agree": 6, "disagree": 0}, "mean_difference": -1.27, "mean_absolute_difference_as_percent_of_the_mean_size": 1.6, "mean_absolute_difference_in_changes_between_members_as_percent_of_their_mean_size": 7.0}, "r²SCAN-D4 against ωB97M-V": {"on_each_member's_sign": {"agree": 4, "disagree": 0}, "on_each_pair's_order": {"agree": 6, "disagree": 0}, "mean_difference": -6.9, "mean_absolute_difference_as_percent_of_the_mean_size": 5.3, "mean_absolute_difference_in_changes_between_members_as_percent_of_their_mean_size": 3.3}, "LC-ωPBE-D3(BJ) against ωB97M-V": {"on_each_member's_sign": {"agree": 4, "disagree": 0}, "on_each_pair's_order": {"agree": 6, "disagree": 0}, "mean_difference": 15.1, "mean_absolute_difference_as_percent_of_the_mean_size": 11.7, "mean_absolute_difference_in_changes_between_members_as_percent_of_their_mean_size": 8.1}, "ωB97M-V in C-PCM against ωB97M-V": {"on_each_member's_sign": {"agree": 4, "disagree": 0}, "on_each_pair's_order": {"agree": 6, "disagree": 0}, "mean_difference": 2.95, "mean_absolute_difference_as_percent_of_the_mean_size": 2.3, "mean_absolute_difference_in_changes_between_members_as_percent_of_their_mean_size": 7.8}, "CCSD(T) against ωB97M-V": {"on_each_member's_sign": {"agree": 2, "disagree": 0}, "on_each_pair's_order": {"agree": 1, "disagree": 0}, "mean_difference": 15.1, "mean_absolute_difference_as_percent_of_the_mean_size": 10.8, "mean_absolute_difference_in_changes_between_members_as_percent_of_their_mean_size": 1.3}}}, {"quantity": "the path's highest free energy above the separate reactants at 25 °C, in kJ/mol", "methods_and_checks": ["Each cluster is a free molecule, whose name gives the bond that breaks after a dash, or as atoms 1 and 2 of its SMILES, and one step's rate isn't a film's etch rate. The functionals' values are def2-TZVPD single points by PySCF 2.15.1, in SMD water unless another continuum is named, on B3LYP-D4's structures, which a learned potential proposed, and with B3LYP-D4's vibrations. Any CCSD(T) is Psi4 1.11's DLPNO, with MP2's correction to the basis limit and ωB97M-V's solvation. The separate reactants are the cluster alone, and the etchant with its waters, each at 1 mol/L but for water, which is pure. Every method's barrier is along the path whose top is the lowest found by ωB97M-V, though it may start from a minimum beside that path, and every method's highest free energy is on that same path, which needn't be the lowest by the other methods. These calculations missed their check against measurements. ωB97M-V's barriers are 13 kJ/mol (17%) off on average for molecules in water, and order 49 of 53 clearly different pairs rightly, but its differences are about as far off as the measured ones are large. Against films' etch rates it's 27 kJ/mol (30%) off for Si, Ge and their compounds, and 44 (54%) too low for metals' oxides. It orders only 24 of 35 clear pairs of films rightly, and wrongly makes nitride faster than silica in dilute HF, and Ge slower than Si in H₂O₂."], "members": [{"member": "Si(SiH₃)(OH)₂–SiH₃", "ωB97M-V": 111.6, "PBE0-D3(BJ)": 110.9, "r²SCAN-D4": 106.7, "LC-ωPBE-D3(BJ)": 125.6, "CCSD(T)": 126.3, "ωB97M-V in C-PCM": 115.9}, {"member": "Si(GeH₃)(OH)₂–GeH₃", "ωB97M-V": 87.5, "PBE0-D3(BJ)": 89.1, "r²SCAN-D4": 79.6, "LC-ωPBE-D3(BJ)": 106.0, "ωB97M-V in C-PCM": 93.7}, {"member": "Ge(SiH₃)(OH)₂–SiH₃", "ωB97M-V": 166.2, "PBE0-D3(BJ)": 161.5, "r²SCAN-D4": 158.7, "LC-ωPBE-D3(BJ)": 178.0, "CCSD(T)": 181.6, "ωB97M-V in C-PCM": 167.6}, {"member": "Ge(GeH₃)(OH)₂–GeH₃", "ωB97M-V": 153.3, "PBE0-D3(BJ)": 152.0, "r²SCAN-D4": 146.0, "LC-ωPBE-D3(BJ)": 169.6, "ωB97M-V in C-PCM": 153.2}], "agreement": {"margin": 4.0, "all methods": {"on_each_member's_sign": {"agree": 4, "disagree": 0}, "on_each_pair's_order": {"agree": 6, "disagree": 0}}, "PBE0-D3(BJ) against ωB97M-V": {"on_each_member's_sign": {"agree": 4, "disagree": 0}, "on_each_pair's_order": {"agree": 6, "disagree": 0}, "mean_difference": -1.27, "mean_absolute_difference_as_percent_of_the_mean_size": 1.6, "mean_absolute_difference_in_changes_between_members_as_percent_of_their_mean_size": 7.0}, "r²SCAN-D4 against ωB97M-V": {"on_each_member's_sign": {"agree": 4, "disagree": 0}, "on_each_pair's_order": {"agree": 6, "disagree": 0}, "mean_difference": -6.9, "mean_absolute_difference_as_percent_of_the_mean_size": 5.3, "mean_absolute_difference_in_changes_between_members_as_percent_of_their_mean_size": 3.3}, "LC-ωPBE-D3(BJ) against ωB97M-V": {"on_each_member's_sign": {"agree": 4, "disagree": 0}, "on_each_pair's_order": {"agree": 6, "disagree": 0}, "mean_difference": 15.1, "mean_absolute_difference_as_percent_of_the_mean_size": 11.7, "mean_absolute_difference_in_changes_between_members_as_percent_of_their_mean_size": 8.1}, "ωB97M-V in C-PCM against ωB97M-V": {"on_each_member's_sign": {"agree": 4, "disagree": 0}, "on_each_pair's_order": {"agree": 6, "disagree": 0}, "mean_difference": 2.95, "mean_absolute_difference_as_percent_of_the_mean_size": 2.3, "mean_absolute_difference_in_changes_between_members_as_percent_of_their_mean_size": 7.8}, "CCSD(T) against ωB97M-V": {"on_each_member's_sign": {"agree": 2, "disagree": 0}, "on_each_pair's_order": {"agree": 1, "disagree": 0}, "mean_difference": 15.1, "mean_absolute_difference_as_percent_of_the_mean_size": 10.8, "mean_absolute_difference_in_changes_between_members_as_percent_of_their_mean_size": 1.3}}}, {"quantity": "the free energy of the whole reaction with the neutral reagent, between separate molecules with no explicit water at 25 °C, in kJ/mol", "methods_and_checks": ["Each cluster is a free molecule, whose name gives the bond that breaks after a dash, or as atoms 1 and 2 of its SMILES, and one step's rate isn't a film's etch rate. The functionals' values are def2-TZVPD single points by PySCF 2.15.1, in SMD water unless another continuum is named, on B3LYP-D4's structures, which a learned potential proposed, and with B3LYP-D4's vibrations. Any CCSD(T) is Psi4 1.11's DLPNO, with MP2's correction to the basis limit and ωB97M-V's solvation. The separate reactants are the cluster alone, and the etchant with its waters, each at 1 mol/L but for water, which is pure.", "Against eight measured equilibria, ωB97M-V's net reactions are 28 kJ/mol (109%) too favourable for the four in which HF replaces a borate's OH, and 6 (47%) off on average for the rest."], "members": [{"member": "Si(SiH₃)(OH)₂–SiH₃", "ωB97M-V": -127.6, "PBE0-D3(BJ)": -106.6, "r²SCAN-D4": -122.2, "LC-ωPBE-D3(BJ)": -113.1, "CCSD(T)": -122.5, "ωB97M-V in C-PCM": -131.7}, {"member": "Si(GeH₃)(OH)₂–GeH₃", "ωB97M-V": -110.1, "PBE0-D3(BJ)": -94.5, "r²SCAN-D4": -108.8, "LC-ωPBE-D3(BJ)": -100.9, "CCSD(T)": -106.2, "ωB97M-V in C-PCM": -114.1}, {"member": "Ge(SiH₃)(OH)₂–SiH₃", "ωB97M-V": -41.9, "PBE0-D3(BJ)": -27.2, "r²SCAN-D4": -40.2, "LC-ωPBE-D3(BJ)": -33.3, "CCSD(T)": -37.3, "ωB97M-V in C-PCM": -43.0}, {"member": "Ge(GeH₃)(OH)₂–GeH₃", "ωB97M-V": -26.6, "PBE0-D3(BJ)": -15.2, "r²SCAN-D4": -27.3, "LC-ωPBE-D3(BJ)": -22.6, "CCSD(T)": -22.3, "ωB97M-V in C-PCM": -28.3}], "agreement": {"margin": 4.0, "all methods": {"on_each_member's_sign": {"agree": 4, "disagree": 0}, "on_each_pair's_order": {"agree": 6, "disagree": 0}}, "PBE0-D3(BJ) against ωB97M-V": {"on_each_member's_sign": {"agree": 4, "disagree": 0}, "on_each_pair's_order": {"agree": 6, "disagree": 0}, "mean_difference": 15.7, "mean_absolute_difference_as_percent_of_the_mean_size": 20.5, "mean_absolute_difference_in_changes_between_members_as_percent_of_their_mean_size": 8.0}, "r²SCAN-D4 against ωB97M-V": {"on_each_member's_sign": {"agree": 4, "disagree": 0}, "on_each_pair's_order": {"agree": 6, "disagree": 0}, "mean_difference": 1.92, "mean_absolute_difference_as_percent_of_the_mean_size": 3.0, "mean_absolute_difference_in_changes_between_members_as_percent_of_their_mean_size": 5.0}, "LC-ωPBE-D3(BJ) against ωB97M-V": {"on_each_member's_sign": {"agree": 4, "disagree": 0}, "on_each_pair's_order": {"agree": 6, "disagree": 0}, "mean_difference": 9.07, "mean_absolute_difference_as_percent_of_the_mean_size": 11.9, "mean_absolute_difference_in_changes_between_members_as_percent_of_their_mean_size": 8.6}, "CCSD(T) against ωB97M-V": {"on_each_member's_sign": {"agree": 4, "disagree": 0}, "on_each_pair's_order": {"agree": 6, "disagree": 0}, "mean_difference": 4.47, "mean_absolute_difference_as_percent_of_the_mean_size": 5.8, "mean_absolute_difference_in_changes_between_members_as_percent_of_their_mean_size": 1.1}, "ωB97M-V in C-PCM against ωB97M-V": {"on_each_member's_sign": {"agree": 4, "disagree": 0}, "on_each_pair's_order": {"agree": 6, "disagree": 0}, "mean_difference": -2.72, "mean_absolute_difference_as_percent_of_the_mean_size": 3.6, "mean_absolute_difference_in_changes_between_members_as_percent_of_their_mean_size": 3.0}}}]}